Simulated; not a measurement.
{"formula": "YbZn2Sb2", "space_group": "P-3m1", "property": "orbital make-up of the electronic states", "method": {"name": "r²SCAN+rVV10, with Löwdin's projections of the states", "program": "our DFT code", "known_error": "In our tests on 61 crystals, our DFT code and VASP agreed within 0.05 eV on a centre and 1 point on a share nine times in ten, but another choice of orbitals often changes a share by 10 to 60% of itself, and typically moves a centre by 0.1 eV, or by 0.3 for an early metal's d and 0.7 for a metal's p."}, "notes": ["Our DFT code projects the states on free atoms' orbitals, made orthogonal by Löwdin's method, and our own script averages over energy, so counts and shares are approximate.", "A shell's centre is the mean energy of the middle 80% of its filled states, over all its element's atoms, and its marks are the means around their 10% and 90% points. Its count includes its share of the bonds, so a formally empty shell has one too.", "In our tests against measurement (in arXiv:1505.05245 and arXiv:2007.11150), r²SCAN put the d states of Zn and Cd 1.6 to 3.2 eV too high.", "Energies are from the Fermi level, and states are counted down to −12 eV, or −17 for Yb 5d, Zn 3d, Sb 5s and Sb 5p. A shell may have gaps between its marks, so its centre is a mean and needn't be a level. Weight in a distant band can pull a mark far out, and the centre too.", "Densities of states are of both spins, and are converged to about 5%, except beside narrow peaks and in dips. Those at the Fermi level are averaged over about 0.1 eV, so beside a steep edge they take in its tail.", "The rest of the states lies in shells that aren't named, such as most elements' outer s, or in no orbital, as between the atoms. Most metals' empty p shells aren't projected on, so their neighbours' counts and shares take in part of that weight.", "The d shell of Yb is wide enough to take in part of the neighbours' states, so its weight in the filled states and at the Fermi level can be too high.", "These states are calculated without spin–orbit coupling, which would split Sb 5p and Yb 4f.", "The remaining notes are on the crystal's structure and ground state.", "r²SCAN binds trivalent Yb too weakly, by about 0.6 eV for each Yb atom beyond its usual error, and divalent YbCl₂ by 0.4, in our tests against measurement."], "caution": "The crystal's structure or ground state is in some doubt; see the notes after the results.", "values": {"filled_shells": {"Yb 5d": {"electrons_per_atom": 1.9, "centre_eV": null, "lower_mark_eV": null, "upper_mark_eV": -1.5}, "Yb 4f": {"electrons_per_atom": 13.9, "centre_eV": -0.29, "lower_mark_eV": -0.3, "upper_mark_eV": -0.2}, "Zn 3d": {"electrons_per_atom": 10.0, "centre_eV": -8.11, "lower_mark_eV": -8.3, "upper_mark_eV": -7.9}, "Sb 5s": {"electrons_per_atom": 1.6, "centre_eV": -10.21, "lower_mark_eV": -11.3, "upper_mark_eV": -5.9}, "Sb 5p": {"electrons_per_atom": 4.3, "centre_eV": -3.31, "lower_mark_eV": -6.1, "upper_mark_eV": -1.6}}, "states_at_the_fermi_level_per_eV_per_atom": 0.23, "mean_states_per_eV_per_atom_in_ranges_from_the_fermi_level": {"−1.5 to 0 eV": 1.95, "−0.3 to 0 eV": null, "0 to 0.3 eV": null, "0 to 1.5 eV": 0.31}, "shares_at_the_fermi_level_percent": {"Yb 4f": 55, "Sb 5p": 18, "Yb 5d": 10, "Sb 5s": 1, "Zn 3d": 1, "the rest": 15}, "states_at_the_fermi_level_per_eV_per_atom_of_its_element": {"Yb 5d": 0.12, "Yb 4f": 0.64, "Zn 3d": 0.004, "Sb 5s": 0.006, "Sb 5p": 0.11}}, "structure": {"cell": {"a": 4.439, "c": 7.192}, "sites": [["Yb", "1a", 0, 0, 0], ["Zn", "2d", "1/3", "2/3", 0.363], ["Sb", "2d", "1/3", "2/3", 0.7459]], "relaxed_in": "r²SCAN+rVV10", "starting_structure": "a calculated one from the Materials Project"}, "ground_state": {"method": "r²SCAN+rVV10", "program": "our DFT code", "energy_above_hull_meV_per_atom": 0, "magnetic_order": "none"}, "notes_on_the_results": {"notes": ["Part of Yb 5d lies far down, among the s bands, which pull its lower mark down to −10.7 eV, and can pull its centre too, which comes out at −4.82 eV, so neither is given as a value.", "No value is given for the mean density of states from 0 to 0.3 eV, since the k-mesh may be too coarse for it.", "No mean is given from −0.3 to 0 eV, since so many states lie near the range's far end that the table's steps of 0.05 eV, with a slight error in the Fermi level, could change it by over a tenth.", "Within 1.5 eV of the Fermi level the density of states, per eV and atom and averaged over about 0.1 eV, is highest (13.87) at −0.30 eV. It stays above half of that from −0.38 to −0.18 eV. Unaveraged, it is under 0.002, as in a gap or a very light band, from about −0.77 to −0.42 eV.", "The remaining notes are on the crystal's structure and ground state.", "r²SCAN puts ytterbium's filled 4f states too high, which often closes a gap. In that functional the crystal's electrons nearly fill whole bands, so the real one may well be a semiconductor."]}, "run_times": {"this_property": ["Our DFT code, r²SCAN+rVV10 single point with density of states (5 atoms, 405 k-points, 2,601-point k-mesh for the density of states): 13 s on 16 vCPUs (AMD EPYC)."]}}